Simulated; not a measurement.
{"title": "On fluorinated β-Ga₂O₃(010), with 11.6 F per nm², one Ga atom takes 3 HCOO in exchange for the surface's halide", "sort": "ligand exchange", "process": "A model of a step in thermal atomic layer etching. Materials and reagents are varied systematically, so this pair needn't be a known or workable etch.", "surface": "fluorinated β-Ga₂O₃(010), with 11.6 F per nm². The reacting atom is one of the top Ga atoms, chosen for its bonds to F. It starts with 3 F and 2 O as neighbours, of which no F is terminal.", "notation": "Each energy is that of its equation's right side less the left, so it's negative where energy is released. What isn't in square brackets is a gas.", "series": [{"series": "On fluorides and fluorinated surfaces, a metal atom takes 3 HCOO in exchange for the surface's halide", "what_changes": "the surface", "here": "fluorinated β-Ga₂O₃(010), with 11.6 F per nm²"}, {"series": "On fluorinated β-Ga₂O₃(010), with 11.6 F per nm², one Ga atom takes 3 of an anionic ligand in exchange for the surface's halide", "what_changes": "the ligand", "here": "HCOO"}, {"series": "On fluorinated β-Ga₂O₃(010), with 11.6 F per nm², one Ga atom takes one HCOO after another", "what_changes": "their number", "here": 3}, {"series": "On fluorides and fluorinated surfaces, a metal atom takes as many HCOO as its valence", "what_changes": "the surface", "here": "fluorinated β-Ga₂O₃(010), with 11.6 F per nm²"}], "method": {"slab": "The slab was cut from the bulk crystal, with 6 planes, of which the lowest 2 are held. Some of the top layer's O were each exchanged for two F, at places that were sought with the learned potential PET-MAD and ranked in r²SCAN+rVV10. Its back has the same ending, which is held too. For this record DFT relaxed all but the 48 held atoms of the slab's 136 (Ga₄₈O₅₆F₃₂), in a periodic cell of 11.59 by 12.21 Å at 104° (1.37 nm²) that is 30 Å high.", "dft": "Plane-wave PAW DFT in our DFT code, with a cutoff of 570 eV (around which the plane waves fade out), the Γ point alone, Gaussian smearing of 0.02 eV and a dipole correction. Each gas is one molecule in a box, at the same cutoff. Structures were converged on r²SCAN+rVV10's own forces, to 0.03 eV/Å unless a doubt says otherwise, by our optimiser, in which a learned potential only chooses the next point. Each energy is then a single point with a search for lower electronic states, magnetic ones included. The values in HSE06-D3(BJ), rev-vdW-DF2, RPBE and ωB97M-V are such single points on r²SCAN+rVV10's structures, and not those methods' own minima or saddles. RPBE has no dispersion term, so can put a state that dispersion binds, as it does a large adsorbed molecule, far too high.", "search": "Each changed surface was searched with the potential PET-MAD-S 1.6, learned from r²SCAN without spin, with D3(BJ) added, in 432 to 624 relaxations from random starts, short hot dynamics, ligands placed anew and hops of anions. Only forms in which every ligand is whole and bonded to the reacting atom, and no other metal atom has moved by over 1.6 Å, were counted. Those counts include a deeper search, from new starts and with more moves of anions, for the surface with 2 HCOO on its Ga atom and 2 F fewer, the surface with 3 HCOO on its Ga atom and 3 F fewer and the surface without its Ga atom and 3 F. The vacancy was also searched without the limit on moves. Molecules' shapes and spins were searched with the learned potential OrbMol-v2. DFT relaxed the lowest one or few of each, and its own lowest is given. A lower form may exist."}, "known_errors": ["This sort missed our check against the temperatures at which chlorosilanes and TiCl₄ begin to etch fluoride powders, which tests only an order. Over 17 cases, the energy of an atom's whole removal from one flat face in r²SCAN+rVV10 put 28 of 38 like pairs (74%) in the measured order, where the mark was 75% and chance gives 50%. Those cases rest on seven slabs, and no other ligand or sort of surface was tested.", "A search with twice the effort and another seed led DFT to a form of one of the changed surfaces over 0.1 eV lower in 11 of 46 repeated cases (by up to 1.33 eV). Those repeats were made without any deeper search. On halides, slabs with 1.5 to 2.1 times the atoms changed 12 cases' energies by 0.076 eV on average (2.1% of their mean size), and by at most 0.22. VASP, on the same structures and where it found the same total moments, changed 26 cases' energies by 0.035 eV on average (1.3% of their mean size), and by at most 0.18. A finer k-mesh changed 24 cases' energies by 0.007 eV on average (0.2% of their mean size), and by at most 0.08.", "With two or more ligands on the atom, one search alone can miss a far lower form. ", "Molecules and crystals passed our check of the changes between like cases, against measured or tabulated enthalpies, which include the vibrations that these energies lack. r²SCAN+rVV10's mean errors, with their shares of the enthalpies' mean size, were 0.17 eV (5%) for 19 sublimations of halides, 0.10 eV (9%) for 13 gaseous dimers and adducts, 0.31 eV (33%) for 9 gas reactions that each exchange two to four F for Cl (half of it from InF₃ alone) and 0.33 eV (35%) for 4 reactions that form gaseous acetylacetonates. In the first two groups its values mostly lie above the enthalpies. On r²SCAN+rVV10's structures the four shares were 4, 8, 50 and 52% in HSE06-D3(BJ); 11, 10, 39 and 46% in rev-vdW-DF2; 43, 42, 41 and 53% in RPBE; 4, 5, 35 and 24% in ωB97M-V.", "Energies are electronic ones, extrapolated to no smearing, with no zero-point, thermal or entropy terms and no spin–orbit coupling. They hold for this slab and coverage, and the slab's size wasn't varied for this case.", "These are differences between minima. No barrier was calculated, nor any decomposition of the ligands, and each gas is the one written molecule, though some would condense or form larger ones."], "values": [{"quantity": "energy to take up the last ligand from its acid", "definition": "[the surface with 2 HCOO on its Ga atom and 2 F fewer] + HCOOH → [the surface with 3 HCOO on its Ga atom and 3 F fewer] + HF", "eV": {"r²SCAN+rVV10": 0.09, "HSE06-D3(BJ)": 0.12, "rev-vdW-DF2": 0.17, "RPBE": 0.6, "ωB97M-V": 0.1}, "agreement": "The 4 methods with dispersion agree on the sign, and span 0.08 eV. RPBE, without dispersion, has the same sign as r²SCAN+rVV10."}, {"quantity": "energy for the atom to leave with its ligands", "definition": "[the surface with 3 HCOO on its Ga atom and 3 F fewer] → [the surface without its Ga atom and 3 F] + Ga(HCOO)₃", "eV": {"r²SCAN+rVV10": 5.72, "HSE06-D3(BJ)": 5.15, "rev-vdW-DF2": 4.55, "RPBE": 1.91, "ωB97M-V": 5.72}, "agreement": "The 4 methods with dispersion agree on the sign, and span 1.17 eV, or 20% of r²SCAN+rVV10's value. RPBE, without dispersion, has the same sign as r²SCAN+rVV10."}, {"quantity": "energy for the atom to leave as its plain halide", "definition": "[the starting surface] → [the surface without its Ga atom and 3 F] + GaF₃", "eV": {"r²SCAN+rVV10": 4.97, "HSE06-D3(BJ)": 4.35, "rev-vdW-DF2": 3.98, "RPBE": 2.21, "ωB97M-V": 4.9}, "agreement": "The 4 methods with dispersion agree on the sign, and span 0.99 eV, or 20% of r²SCAN+rVV10's value. RPBE, without dispersion, has the same sign as r²SCAN+rVV10."}, {"quantity": "energy of the whole removal from this site", "definition": "[the starting surface] + 3 HCOOH → [the surface without its Ga atom and 3 F] + Ga(HCOO)₃ + 3 HF", "eV": {"r²SCAN+rVV10": 4.24, "HSE06-D3(BJ)": 3.76, "rev-vdW-DF2": 3.46, "RPBE": 2.11, "ωB97M-V": 4.25}, "agreement": "The 4 methods with dispersion agree on the sign, and span 0.79 eV, or 19% of r²SCAN+rVV10's value. RPBE, without dispersion, has the same sign as r²SCAN+rVV10."}, {"quantity": "energy of the vacancy's healing", "definition": "[the surface without its Ga atom and 3 F] → [the surface without its Ga atom and 3 F, with its other metal atoms free to change sites]", "eV": {"r²SCAN+rVV10": -1.22, "HSE06-D3(BJ)": -1.05, "rev-vdW-DF2": -0.94, "RPBE": -0.64, "ωB97M-V": -1.12}, "agreement": "The 4 methods with dispersion agree on the sign, and span 0.28 eV, or 23% of r²SCAN+rVV10's value. RPBE, without dispersion, has the same sign as r²SCAN+rVV10."}], "notes": ["In the search for the surface with 3 HCOO on its Ga atom and 3 F fewer, the learned potential met a form 0.90 eV below its own lowest, in which a ligand was no longer bonded to the reacting atom, and which DFT didn't calculate. That form was passed over, so the state may be metastable.", "The energies of leaving and removal are to the vacancy at the atom's own site. Adding the energy of healing gives them once its neighbours have moved."], "states": {"about": "All of these are r²SCAN+rVV10's, unless a key names another method. An atom's number is its place in the cell, and a bonded neighbour is any atom within about 1.3 times the sum of the covalent radii. A slab's gap and edges are those of the whole thin slab at its k-points, surface states and underside included, so they aren't the material's own. Where a molecule has no bound empty level, its LUMO is a state of its box. The dipole is the whole cell's, and is positive where its positive end is on top. Numbers differ from state to state. Positions are those of the reacting atom, its ligands and their bonded neighbours, or of the atoms around a vacancy, with the vacuum along +z.", "each": [{"state": "the starting surface", "formula": "Ga₄₈O₅₆F₃₂", "bonded_neighbours_Å": {"Ga125": "O102 1.85, O116 1.87, F109 1.93, F131 1.94, F129 1.98"}, "bonds_that_tie_it_to_the_surface_Å": {"Ga125": [1.85, 1.87, 1.93, 1.94, 1.98]}, "bader_charges_e": {"Ga125": 2.11}, "gap_eV": {"r²SCAN+rVV10": 3.34, "HSE06-D3(BJ)": 4.58}, "band_edges_from_the_vacuum_eV": {"r²SCAN+rVV10": {"highest_filled": -8.92, "lowest_empty": -5.59}, "HSE06-D3(BJ)": {"highest_filled": -9.83, "lowest_empty": -5.24}}, "dipole_e_Å": 0.0, "positions_Å": "O102 4.33 -0.01 13.62; F109 5.69 2.14 14.81; O116 2.88 2.11 14.84; Ga125 4.26 0.91 15.23; F129 5.79 0.00 16.08; F131 2.89 0.00 16.27"}, {"state": "the surface with 2 HCOO on its Ga atom and 2 F fewer", "formula": "Ga₄₈C₂H₂O₆₀F₃₀", "other_starts_relaxed_by_dft_lie_higher_by_eV": [0.24, 0.24], "bonded_neighbours_Å": {"Ga124": "O116 1.87, O102 1.94, O141 1.95, O135 2.00, F129 1.99, F109 2.01"}, "bonds_that_tie_it_to_the_surface_Å": {"Ga124": [1.87, 1.94, 1.99, 2.01]}, "ligands'_bonds_to_metal_atoms_Å": ["HCOO: O135–Ga124 2.00, O137–Ga118 1.88", "HCOO: O139–Ga125 1.97, O141–Ga124 1.95, O141–Ga125 2.33"], "rise_from_its_starting_place_Å": 0.17, "bader_charges_e": {"Ga124": 2.11, "O135": -1.25, "O137": -1.24, "O139": -1.18, "O141": -1.27, "sum over the ligands": -1.25}, "gap_eV": {"r²SCAN+rVV10": 3.38, "HSE06-D3(BJ)": 4.63}, "dipole_e_Å": 0.69}, {"state": "the surface with 3 HCOO on its Ga atom and 3 F fewer", "formula": "Ga₄₈C₃H₃O₆₂F₂₉", "other_starts_relaxed_by_dft_lie_higher_by_eV": [0.15, 0.28, 0.46], "bonded_neighbours_Å": {"Ga124": "O116 1.88, O102 1.94, O140 1.98, O134 2.02, O144 2.04, F109 1.96"}, "bonds_that_tie_it_to_the_surface_Å": {"Ga124": [1.88, 1.94, 1.96]}, "ligands'_bonds_to_metal_atoms_Å": ["HCOO: O134–Ga124 2.02, O136–Ga118 1.89", "HCOO: O138–Ga125 2.01, O140–Ga124 1.98, O140–Ga125 2.24", "HCOO: O142–Ga126 2.06, O144–Ga124 2.04, O144–Ga126 2.10"], "rise_from_its_starting_place_Å": 0.18, "bader_charges_e": {"Ga124": 2.1, "O134": -1.26, "O136": -1.24, "O138": -1.18, "O140": -1.27, "O142": -1.18, "O144": -1.28, "sum over the ligands": -1.95}, "gap_eV": {"r²SCAN+rVV10": 3.37, "HSE06-D3(BJ)": 4.62}, "band_edges_from_the_vacuum_eV": {"r²SCAN+rVV10": {"highest_filled": -7.62, "lowest_empty": -4.25}, "HSE06-D3(BJ)": {"highest_filled": -8.51, "lowest_empty": -3.89}}, "dipole_e_Å": 0.93, "positions_Å": "O102 4.30 0.11 13.77; F109 5.74 2.23 14.78; O116 2.76 2.18 14.88; Ga118 3.05 4.01 14.80; Ga124 4.23 1.15 15.41; Ga125 7.46 -1.05 15.32; Ga126 1.43 -1.01 15.29; O134 4.42 2.20 17.12; C135 4.19 3.41 17.34; O136 3.72 4.28 16.54; H137 4.41 3.79 18.35; O138 6.86 -1.45 17.20; C139 5.92 -0.64 17.22; O140 5.71 0.07 16.18; H141 5.29 -0.53 18.11; O142 1.57 -1.45 17.29; C143 2.47 -0.62 17.44; O144 2.81 0.09 16.42; H145 2.95 -0.45 18.40"}, {"state": "HCOOH", "formula": "CH₂O₂", "bonded_neighbours_Å": {"H1": "O2 0.97"}, "bader_charges_e": {"H1": 0.59, "O4": -1.21}}, {"state": "HF", "formula": "HF", "bonded_neighbours_Å": {"H1": "F2 0.92"}, "bader_charges_e": {"H1": 0.72, "F2": -0.72}}, {"state": "the surface without its Ga atom and 3 F", "formula": "Ga₄₇O₅₆F₂₉", "other_starts_relaxed_by_dft_lie_higher_by_eV": [0.31], "bonded_neighbours_Å": {"Ga125": "F129 1.74, O103 1.90, O102 1.94, O115 1.96, O113 2.07", "O115": "Ga117 1.78, Ga99 1.89, Ga125 1.96", "O102": "Ga81 1.84, Ga98 1.87, Ga125 1.94", "Ga117": "F131 1.72, F110 1.94, O115 1.78, O90 1.88", "F129": "Ga125 1.74", "F127": "Ga124 1.72", "Ga97": "O112 1.91, O101 1.92, O85 1.93, O105 2.07, O73 2.13, F110 1.94", "Ga124": "F127 1.72, F109 1.87, O114 1.83, O101 1.87"}, "gap_eV": {"r²SCAN+rVV10": 3.19, "HSE06-D3(BJ)": 4.46}, "dipole_e_Å": -0.48, "positions_Å": "Ga97 4.27 13.74 13.60; O102 1.35 11.76 13.66; O115 -0.17 13.72 14.86; Ga117 1.11 14.94 15.05; Ga124 4.48 10.82 15.21; Ga125 -0.06 11.77 14.98; F127 4.19 11.77 16.62; F129 -0.16 11.69 16.72"}, {"state": "Ga(HCOO)₃", "formula": "GaC₃H₃O₆", "bonded_neighbours_Å": {"Ga1": "O8 2.01, O6 2.01, O12 2.01, O10 2.01, O4 2.01, O2 2.01, C7 2.33, C11 2.33, C3 2.33"}, "bader_charges_e": {"Ga1": 1.97, "O2": -1.22, "O4": -1.22, "O6": -1.22, "O8": -1.22, "O10": -1.22, "O12": -1.22}, "homo_lumo_gap_eV": {"r²SCAN+rVV10": 6.27, "HSE06-D3(BJ)": 7.65}, "positions_Å": "Ga1 7.76 9.07 8.92; O2 6.65 8.70 10.56; C3 6.98 9.84 10.98; O4 7.74 10.56 10.27; H5 6.62 10.21 11.95; O6 7.95 7.19 8.23; C7 9.07 7.14 8.82; O8 9.47 8.15 9.47; H9 9.68 6.24 8.78; O10 8.43 10.08 7.32; C11 7.23 10.22 6.97; O12 6.31 9.73 7.69; H13 6.98 10.76 6.05"}, {"state": "GaF₃", "formula": "GaF₃", "bonded_neighbours_Å": {"Ga1": "F4 1.72, F2 1.72, F3 1.72"}, "bader_charges_e": {"Ga1": 2.07, "F4": -0.69}}, {"state": "the surface without its Ga atom and 3 F, with its other metal atoms free to change sites", "formula": "Ga₄₇O₅₆F₂₉", "other_starts_relaxed_by_dft_lie_higher_by_eV": [0.27, 0.5], "bonded_neighbours_Å": {"Ga124": "O112 1.88, O114 1.89, O102 1.91, O103 1.95, F127 1.94", "O114": "Ga116 1.81, Ga124 1.89, Ga99 1.94", "O102": "Ga81 1.82, Ga98 1.89, Ga124 1.91", "Ga116": "F130 1.72, F126 1.92, O114 1.81, O90 1.85", "F127": "Ga125 1.87, Ga124 1.94", "Ga97": "O85 1.89, O111 1.89, O101 1.93, O105 2.02, O73 2.20, F126 1.94", "Ga98": "O86 1.87, O112 1.88, O102 1.89, O107 1.96, O74 1.98", "Ga125": "F128 1.86, F127 1.87, F110 1.90, F109 1.90, O103 2.02, O104 2.03"}, "gap_eV": {"r²SCAN+rVV10": 3.37, "HSE06-D3(BJ)": 4.61}, "dipole_e_Å": -0.31}]}, "run_times": ["r²SCAN+rVV10 relaxation in our DFT code, with the learned potential PET-MAD choosing the steps, 14 runs (132 to 145 atoms): 33 to 283 s each on 16 vCPUs (AMD EPYC, Intel Xeon).", "r²SCAN+rVV10 single point in our DFT code, with a search for lower electronic states, 14 runs (132 to 145 atoms): 56 to 642 s each on 16 vCPUs (AMD EPYC, Intel Xeon, Intel Xeon 6975P-C).", "search for low forms with the learned potential PET-MAD and D3(BJ), 7 runs (132 to 145 atoms): 891 to 4,460 s each on 16 vCPUs (AMD EPYC, Intel Xeon).", "search for low forms with the learned potential PET-MAD and D3(BJ), 3 runs (132 to 136 atoms): 1,759 to 1,982 s each on 32 vCPUs (AMD EPYC, Intel Xeon).", "rev-vdW-DF2 single point in our DFT code, with a search for lower electronic states, 5 runs (132 to 145 atoms): 44 to 75 s each on 16 vCPUs (AMD EPYC).", "RPBE single point in our DFT code, with a search for lower electronic states, 5 runs (132 to 145 atoms): 32 to 141 s each on 16 vCPUs (AMD EPYC, Intel Xeon).", "HSE06-D3(BJ) single point in our DFT code, with a search for lower electronic states, 3 runs (132 to 136 atoms): 14 to 20 s each on one H200.", "ωB97M-V single point in our DFT code, with a search for lower electronic states, 3 runs (132 to 136 atoms): 28 to 46 s each on one H200.", "HSE06-D3(BJ) single point in our DFT code, with a search for lower electronic states, 2 runs (142 to 145 atoms): 324 to 557 s each on 16 vCPUs (AMD EPYC).", "ωB97M-V single point in our DFT code, with a search for lower electronic states, 2 runs (142 to 145 atoms): 1,759 to 3,166 s each on 16 vCPUs (AMD EPYC, AMD EPYC 9755).", "search for a molecule's low forms with the learned potential OrbMol-v2, 4 runs (2 to 13 atoms): 11 to 34 s each on 8 vCPUs (AMD EPYC).", "r²SCAN+rVV10 relaxation of a molecule in our DFT code, with the learned potential OrbMol-v2 choosing the steps, 4 runs (2 to 13 atoms): 12 to 56 s each on 16 vCPUs (AMD EPYC).", "r²SCAN+rVV10 single point of a molecule in our DFT code, with a search for lower electronic states, 3 runs (2 to 5 atoms): 29 to 40 s each on 8 vCPUs (AMD EPYC).", "rev-vdW-DF2 single point of a molecule in our DFT code, with a search for lower electronic states, 3 runs (2 to 5 atoms): 18 to 21 s each on 8 vCPUs (AMD EPYC).", "RPBE single point of a molecule in our DFT code, with a search for lower electronic states, 3 runs (2 to 5 atoms): 9 to 13 s each on 8 vCPUs (AMD EPYC).", "HSE06-D3(BJ) single point of a molecule in our DFT code, with a search for lower electronic states, 3 runs (2 to 5 atoms): 19 to 28 s each on 8 vCPUs (AMD EPYC).", "ωB97M-V single point of a molecule in our DFT code, with a search for lower electronic states, 3 runs (2 to 5 atoms): 61 to 72 s each on 8 vCPUs (AMD EPYC).", "r²SCAN+rVV10 single point of a molecule in our DFT code, with a search for lower electronic states (13 atoms): 42 s on 16 vCPUs (AMD EPYC).", "rev-vdW-DF2 single point of a molecule in our DFT code, with a search for lower electronic states (13 atoms): 32 s on 16 vCPUs (AMD EPYC).", "RPBE single point of a molecule in our DFT code, with a search for lower electronic states (13 atoms): 22 s on 16 vCPUs (AMD EPYC).", "HSE06-D3(BJ) single point of a molecule in our DFT code, with a search for lower electronic states (13 atoms): 11 s on one H100.", "ωB97M-V single point of a molecule in our DFT code, with a search for lower electronic states (13 atoms): 21 s on one H100."]}